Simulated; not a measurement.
{"formula": "Sr2PtCu3As4", "space_group": "P-4m2", "property": "Bader charges", "method": {"name": "r²SCAN, with Bader's analysis of the density", "program": "our DFT code", "known_error": "In our tests on over 100 crystals, our DFT code's and VASP's mean charges of an element differed by 0.01 e in the median, and by about 0.3 e at most, in perchlorates, where our DFT code's match a calculation with all the electrons."}, "notes": ["Sites are numbered by element in the order of the structure's list, and are given only where an element's atoms differ by 0.05 e or more.", "A Bader charge is not an oxidation state: in a salt it's usually smaller, and in an alloy it also counts how the atoms share the space.", "Our own script averages the atoms' charges, and gives any maximum of the density on a bond between two like atoms of a non-metal or metalloid to those atoms.", "Electrons between the atoms, as in an electride, count as an atom's unless the density has a maximum there.", "The values leave out spin–orbit coupling."], "structure": {"cell": {"a": 4.376, "c": 9.904}, "sites": [["Sr", "2g", 0, 0.5, 0.2506], ["Pt", "1a", 0, 0, 0], ["Cu", "1b", 0.5, 0.5, 0], ["Cu", "2g", 0, 0.5, 0.6206], ["As", "1c", 0.5, 0.5, 0.5], ["As", "1d", 0, 0, 0.5], ["As", "2g", 0, 0.5, 0.8681]], "relaxed_in": "r²SCAN", "starting_structure": "a calculated one from the Alexandria database"}, "values": {"mean_charges_e": {"Sr": 1.42, "Pt": -0.72, "Cu": 0.08, "As": -0.59}, "charges_of_unlike_sites_e": {"Cu1": 0.19, "Cu2": 0.03}, "mean_basin_volumes_Å3": {"Sr": 17.8, "Pt": 22.6, "Cu": 14.3, "As": 22.1}}, "ground_state": {"method": "r²SCAN", "program": "our DFT code", "energy_above_hull_meV_per_atom": 110, "magnetic_order": "none"}, "run_times": {"this_property": ["Our DFT code, r²SCAN single point with Bader charges (10 atoms, 486 k-points): 61 s on 4 vCPUs (Intel Xeon)."]}}